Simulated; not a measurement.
{"formula": "InSbSe2", "space_group": "R-3m", "property": "surface energy and work function", "of": {"face": "(1 0 -1 1)", "termination": "half a plane of Sb, with Se at 0.91 Å beneath it as cut"}, "method": {"name": "r²SCAN+rVV10 on a slab", "program": "dft"}, "notes": ["The cut leaves half of one plane on each side, and a face that ends in a whole plane can have very different values.", "The cut breaks 10.0 Sb–Se (2.92 Å) and 6.7 In–Se (3.06 Å) bonds per nm², for the two new faces together.", "The slab is bare and stoichiometric. A learned potential (PET-OMat) chose its cut and starting positions, from which r²SCAN+rVV10 relaxed it.", "The values leave out spin–orbit coupling."], "caution": "Some of these results are doubtful; see the notes after them.", "structure": {"cell": {"a": 4.182, "c": 21.112}, "sites": [["In", "3a", 0, 0, 0], ["Sb", "3b", 0, 0, 0.5], ["Se", "6c", 0, 0, 0.2445]], "relaxed_in": "r²SCAN+rVV10", "starting_structure": "a calculated one from the Alexandria database", "slab": {"atoms": 32, "thickness_A": 14.3, "surface_cell": {"a": 7.44, "b": 8.36, "gamma": 73.7}}}, "values": {"surface_energy_J_per_m2": null, "work_function_eV": null}, "ground_state": {"method": "r²SCAN+rVV10", "program": "dft", "energy_above_hull_meV_per_atom": 162, "magnetic_order": "none"}, "notes_on_the_results": {"notes": ["More than 3.5 Å below the face, neighbouring atoms move 0.5 Å against each other as the slab relaxes, so it may no longer be a piece of this crystal. So its figures are unreliable, and none is given as a value."], "on_the_method": {"known_error": "None applies, since it gives no value."}}, "run_times": {"this_property": ["The learned potential PET-OMat, first guess at the structure, which DFT may not use (4 atoms): 12 s on 4 vCPUs (AMD EPYC).", "The learned potential PET-OMat, screening and relaxations of candidate slabs, 3 runs (at most 112 atoms): from 30 s (1 face) to 1.7 min (13 faces) on 16 vCPUs, summing to 2.8 min.", "r²SCAN+rVV10 relaxation in a fixed cell, 3 runs (cell with vacuum): from 40 s (20 atoms, 45 k-points, 7 steps) to 84 s (32 atoms, 25 k-points, 7 steps) on 16 vCPUs (AMD EPYC), summing to 3.2 min.", "r²SCAN+rVV10 relaxation in a fixed cell (16 atoms, 45 k-points, cell with vacuum, 6 steps): 2.3 min on 4 vCPUs (Intel Xeon Platinum 8259CL).", "r²SCAN+rVV10 single point, 4 runs: from 27 s (20 atoms, 91 k-points, cell with vacuum) to 82 s (32 atoms, 56 k-points, cell with vacuum) on 16 vCPUs (AMD EPYC), summing to 3.7 min.", "r²SCAN+rVV10 single point, 3 runs: from 66 s (16 atoms, 104 k-points, cell with vacuum) to 2.6 min (8 atoms, 1,040 k-points) on 4 vCPUs, summing to 4.9 min.", "r²SCAN+rVV10 single point with band energies, 2 runs (cell with vacuum): 38 s (16 atoms, 104 k-points, bands at 26 k-points) and 88 s (32 atoms, 56 k-points, bands at 20 k-points) on 16 vCPUs (AMD EPYC).", "Together these used 3.6 vCPU-hours.", "These runs were for 4 cuts of its faces together."]}}